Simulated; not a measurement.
{"formula": "SeS", "space_group": "C2", "property": "band gap under pressure", "method": {"name": "r²SCAN+rVV10, from cells of slightly less and more volume with the shape and atoms relaxed, at 0 K", "program": "dft", "known_error": "In our tests of r²SCAN on nine mostly stiff crystals without moments, the gap's dE/d ln V was on average 1.0 eV from the measured one and its dE/dP 7 meV per GPa, though a soft crystal's error per GPa can be many times that."}, "notes": ["Its molecules, chains or layers are only weakly bound to one another, so the modulus, and any slope per GPa, is rough.", "The remaining notes are on the crystal's structure and ground state.", "The gap in r²SCAN+rVV10 is typically 20 to 30% too narrow, by our tests."], "caution": "Some of these results are doubtful; see the notes after them.", "values": {"gap_slope_with_pressure_meV_per_GPa": 18.5, "gap_slope_with_log_volume_eV": -0.23, "least_direct_gap_slope_with_log_volume_eV": -0.29, "hydrostatic_bulk_modulus_GPa": 12.7}, "structure": {"cell": {"a": 5.407, "b": 8.288, "c": 4.858, "beta": 94.71}, "sites": [["Se", "4c", 0.1917, 0, 0.4232], ["S", "4c", 0.171, 0.7974, 0.0883]], "relaxed_in": "r²SCAN+rVV10", "starting_structure": "a calculated one from the Alexandria database"}, "ground_state": {"method": "r²SCAN+rVV10", "program": "dft", "energy_above_hull_meV_per_atom": 46, "band_gap_eV": 1.73, "magnetic_order": "none"}, "notes_on_the_results": {"notes": ["With 2% less and more volume (steps of 0.02 in ln V), and the shape and atoms relaxed, the pressure changes by +0.27 and −0.23 GPa, which is a bulk modulus of 12.7 GPa. Each 1% of volume changes a by 0.33%, b by 0.47% and c by 0.20%, and the angles too.", "The r²SCAN+rVV10 gap changes by +7 meV when squeezed and by −2 meV when stretched, so dE/d ln V is −0.23 eV and dE/dP is 18.5 meV per GPa. The two sides differ, so that slope is rough.", "The least direct gap changes by +7 meV when squeezed and by −4 meV when stretched, so its dE/d ln V is −0.29 eV and its dE/dP is 23.1 meV per GPa.", "A slope of under 1 eV in the volume is within the method's error, so even its sign is unsure."]}, "run_times": {"this_property": ["r²SCAN+rVV10 relaxation in a fixed cell, 9 runs (4 atoms, 360 k-points): from 6 s (1 step) to 20 s (5 steps) on 16 vCPUs (AMD EPYC), summing to 1.9 min.", "r²SCAN+rVV10 single point with band energies, 3 runs (4 atoms): from 11 s (90 k-points, bands at 79 k-points) to 11 s (96 k-points, bands at 80 k-points) on 4 vCPUs (AMD EPYC), summing to 33 s.", "Together these used 33 vCPU-minutes."]}}